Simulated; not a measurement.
{"material": "amorphous SiO₂/largely crystalline HfO₂ with an oxide layer of 75% Ti and 25% Li", "family": "dipole layers between amorphous silica and largely crystalline hafnia", "design": {"dopant": "Li", "codopant": "Ti", "share": 75}, "added_cations_1e14_per_cm2": {"Li": 1.81, "Ti": 5.44}, "method": "Learned potentials made this structure. NEP89 quenched the two films, and PET-MAD relaxed them, and then, with every mass set to 25 u, melted the middle of the stack at 5000 K, held it at 3200 K for 4.5 ps, cooled it to 1400 K in 9 ps and then to 100 K, and relaxed it. r²SCAN at 500 eV (PAW, Γ point, dipole correction) then relaxed it for up to 12 steps, towards 0.12 eV/Å. Atoms tagged 0 stayed where the potentials put them, and those tagged 2 moved as one body. The undoped stacks' and crystalline oxides' values were calculated beforehand in the DFT code, with the same PAW files. A threshold shift is the vacuum step of a blank, which is the same stack with a layer of HfO₂, less this stack's.", "check_against_measurements": "This method missed its check: for six elements, differences between mean shifts were 0.32 V off, where 0.25 was allowed and predicting no change gives 0.44. That supports a large change's direction, and not its size. The other quantities are unchecked. No measured shift was compared for Li. Measured with Ti alone, in other stacks: about +0.25 V for 1 nm of its oxide (Maeng et al., Applied Physics Letters 96, 082905, 2010).", "limits": "There is no silicon channel, gate metal or fixed charge, and the layer was put at the interface by hand. The potentials have no explicit long-range electrostatics. PET-MAD's energies favour large dipoles more than r²SCAN's do, so it probably exaggerates differences between layers. The slab's free faces can set its gap. The melt's height is fixed by an assumed volume for each oxide, which the added thickness mostly repeats.", "note": "This is one small glass. Its step scatters from glass to glass by 0.6 to 1.2 V, depending on the layer, so only the mean of many is a prediction. A state's shares are as the DFT code divides it among the atoms, and another division would give other shares.", "zero_of_the_shifts": "The blank only adds HfO₂ to HfO₂, which should shift nothing, yet its vacuum step lies 0.26 ± 0.05 V from that of the stack with no layer, for an unknown cause. So the zero of these shifts is unsure by about that much, and those from the blank were mostly more negative than the measured ones.", "threshold_shift_of_all_cells_V": {"mean": -0.454, "standard_error": 0.077, "cells": 128, "mean_from_the_stack_with_no_layer": -0.189}, "r2SCAN": {"vacuum_step_hafnia_less_silica_eV": -0.849, "slab_gap_eV": 3.115, "highest_filled_state_shares": {"O": 0.95, "Si": 0.02, "Hf": 0.02, "Li": 0.0, "Ti": 0.01}, "lowest_empty_state_shares": {"O": 0.22, "Si": 0.01, "Hf": 0.0, "Li": 0.0, "Ti": 0.76}, "threshold_shift_V": -0.74, "largest_force_left_eV_per_angstrom": 0.07, "dopants": {"Li": {"effective_coordination_number": 3.46, "oxygen_bond_angstrom": 2.057, "share_of_its_oxygens_on_Si": 0.5, "share_of_its_oxygens_on_Hf": 0.38}, "Ti": {"effective_coordination_number": 4.18, "oxygen_bond_angstrom": 1.854, "share_of_its_oxygens_on_Si": 0.64, "share_of_its_oxygens_on_Hf": 0.32}}, "Si_O_Si_bridges": 40, "oxygens_on_one_Si": 17, "O_O_bonds": 0}, "structure_from_the_learned_potentials": {"cell_angstrom": [10.5, 10.5, 29.0], "elements": "O Si O O Si O O O O O O O Si Si O O Si Si O O Si O O O O O O Si Si O Si Si O Si Si Si O Si O O O Si Si O O O O O Si Si O O Si Si O O O O O O Si O O O O Si O O O O Si O O O O Hf O O Hf O O O O O O O Hf O O O O O O Hf O O O O Hf O O O Hf Hf O O Hf Hf O O O O O O O O Hf O Hf O Hf Hf O Hf O Hf O Hf O Hf Hf O Hf O O Hf O Hf Hf O O Hf O Hf O O O Li Ti O O O Ti Ti O Ti Ti O O O O O Li O Ti", "tags": "111010100010011100000100100111111011000101011111000100100001010010110010122222112211112221212122112212111122211111121222122221212111212122211211111111111111111111111", "positions_angstrom": [[2.114, 4.888, 10.37], [0.504, 7.883, 11.061], [8.972, 2.006, 12.256], [10.174, 3.996, 5.499], [5.405, 4.073, 11.842], [6.128, 1.006, 5.976], [5.284, 1.318, 10.227], [4.032, 7.667, 8.6], [0.287, 7.834, 7.814], [8.171, 8.088, 8.164], [3.278, 7.88, 13.077], [9.475, 1.37, 5.89], [5.433, 10.312, 6.871], [3.062, 3.786, 9.687], [9.92, 8.673, 10.14], [6.734, 0.698, 12.53], [9.619, 8.668, 8.564], [2.504, 10.096, 7.132], [2.319, 4.42, 5.877], [2.261, 8.677, 6.33], [0.765, 8.012, 6.27], [7.013, 7.251, 10.17], [1.303, 0.606, 6.759], [10.314, 9.224, 5.659], [7.925, 6.059, 12.286], [5.412, 8.695, 6.553], [7.575, 3.194, 5.8], [1.107, 4.659, 14.279], [4.498, 8.742, 12.501], [4.198, 3.509, 10.883], [6.617, 6.712, 11.62], [7.479, 1.767, 11.651], [10.221, 3.986, 10.093], [4.936, 7.294, 7.296], [3.229, 5.741, 16.0], [0.685, 4.858, 11.126], [6.409, 2.52, 8.103], [6.594, 1.3, 9.164], [6.242, 6.45, 7.743], [2.559, 2.259, 9.686], [8.523, 5.543, 8.722], [9.048, 2.158, 13.911], [10.264, 0.127, 6.543], [7.888, 1.322, 10.099], [0.8, 4.222, 12.608], [5.881, 7.895, 12.397], [5.514, 5.57, 11.319], [1.68, 0.982, 11.703], [9.132, 2.937, 6.207], [0.816, 5.0, 6.131], [6.099, 10.469, 8.354], [1.958, 7.872, 10.339], [6.217, 2.586, 6.478], [9.75, 4.507, 8.596], [0.926, 8.092, 15.924], [9.269, 3.171, 7.811], [0.504, 5.069, 7.729], [4.152, 6.164, 6.419], [0.719, 6.55, 5.566], [4.039, 9.298, 10.932], [3.755, 4.588, 6.65], [4.518, 6.75, 15.806], [2.544, 9.824, 8.724], [3.454, 4.271, 8.214], [0.057, 6.328, 11.106], [7.463, 6.754, 8.736], [5.052, 4.104, 13.425], [6.748, 3.229, 11.588], [3.888, 0.28, 6.73], [4.923, 3.544, 6.151], [3.194, 8.634, 9.652], [9.679, 10.195, 8.006], [3.986, 0.629, 19.907], [2.809, 2.415, 21.481], [0.083, 2.407, 21.676], [4.213, 7.656, 21.972], [2.841, 0.658, 23.432], [8.093, 0.658, 23.433], [0.017, 4.195, 17.622], [2.04, 10.248, 14.269], [0.077, 5.903, 21.68], [8.087, 4.157, 23.447], [9.336, 9.173, 17.768], [6.752, 7.6, 19.844], [9.575, 5.957, 17.77], [3.886, 4.226, 16.101], [9.46, 4.154, 21.972], [2.837, 4.155, 23.442], [0.402, 0.652, 23.491], [2.217, 3.181, 14.271], [2.801, 5.901, 21.484], [6.968, 6.849, 17.521], [8.05, 5.901, 21.486], [8.021, 6.0, 19.343], [8.06, 2.417, 21.486], [0.084, 9.401, 21.673], [6.465, 2.031, 18.083], [3.953, 9.406, 17.809], [1.551, 2.406, 23.064], [8.09, 7.654, 23.437], [1.554, 7.806, 19.037], [5.649, 7.661, 23.501], [5.4, 7.89, 18.434], [1.631, 8.33, 14.096], [4.633, 5.867, 18.227], [9.12, 2.824, 17.591], [4.213, 4.158, 21.971], [6.802, 2.409, 23.068], [5.33, 9.406, 21.68], [6.784, 4.304, 19.262], [8.835, 0.717, 19.809], [9.278, 4.232, 19.815], [9.304, 7.601, 19.849], [1.543, 3.959, 18.916], [6.396, 9.757, 18.515], [0.399, 7.655, 23.496], [5.215, 3.8, 18.038], [5.653, 0.658, 23.494], [9.465, 7.652, 21.969], [5.646, 4.157, 23.5], [8.177, 9.342, 19.351], [4.219, 0.659, 21.968], [2.838, 7.654, 23.439], [6.797, 5.906, 23.072], [5.334, 2.41, 21.679], [8.082, 2.578, 19.29], [5.326, 5.909, 21.685], [2.656, 9.535, 19.384], [2.808, 9.405, 21.483], [2.881, 5.863, 19.237], [0.106, 7.731, 17.641], [3.944, 4.059, 19.79], [1.55, 9.402, 23.064], [4.831, 9.917, 13.53], [8.06, 9.405, 21.484], [2.65, 2.227, 19.386], [0.396, 4.153, 23.498], [9.47, 0.654, 21.966], [6.8, 9.406, 23.066], [2.207, 5.962, 17.267], [10.448, 5.967, 14.082], [1.546, 5.901, 23.068], [3.942, 7.665, 19.859], [5.227, 0.516, 17.368], [4.967, 1.706, 15.339], [0.447, 8.487, 12.535], [6.465, 4.334, 16.46], [7.716, 2.799, 16.185], [8.726, 5.534, 13.842], [7.857, 1.443, 14.738], [2.35, 5.76, 14.606], [3.747, 1.811, 12.861], [1.752, 1.317, 13.466], [6.093, 0.496, 14.35], [1.523, 0.622, 19.061], [3.615, 1.446, 11.065], [6.285, 6.054, 16.04], [8.715, 3.751, 14.205], [0.515, 4.156, 15.741], [0.052, 1.666, 14.156], [3.894, 2.181, 17.81], [7.597, 6.441, 14.901], [0.02, 1.738, 10.914], [6.182, 10.07, 15.891], [4.027, 3.094, 14.53]]}, "structure_after_r2SCAN": {"cell_angstrom": [10.5, 10.5, 29.0], "elements": "O Si O O Si O O O O O O O Si Si O O Si Si O O Si O O O O O O Si Si O Si Si O Si Si Si O Si O O O Si Si O O O O O Si Si O O Si Si O O O O O O Si O O O O Si O O O O Si O O O O Hf O O Hf O O O O O O O Hf O O O O O O Hf O O O O Hf O O O Hf Hf O O Hf Hf O O O O O O O O Hf O Hf O Hf Hf O Hf O Hf O Hf O Hf Hf O Hf O O Hf O Hf Hf O O Hf O Hf O O O Li Ti O O O Ti Ti O Ti Ti O O O O O Li O Ti", "tags": "111010100010011100000100100111111011000101011111000100100001010010110010122222112211112221212122112212111122211111121222122221212111212122211211111111111111111111111", "positions_angstrom": [[2.255, 5.03, 10.353], [0.521, 7.925, 11.075], [9.236, 2.02, 12.068], [10.174, 3.996, 5.499], [5.6, 3.994, 11.779], [6.128, 1.006, 5.976], [5.317, 1.292, 10.233], [4.032, 7.667, 8.6], [0.287, 7.834, 7.814], [8.171, 8.088, 8.164], [3.369, 7.917, 13.053], [9.475, 1.37, 5.89], [5.433, 10.312, 6.871], [3.137, 3.849, 9.72], [9.916, 8.653, 10.139], [7.114, 0.482, 12.395], [9.619, 8.668, 8.564], [2.504, 10.096, 7.132], [2.319, 4.42, 5.877], [2.261, 8.677, 6.33], [0.765, 8.012, 6.27], [7.006, 7.324, 10.142], [1.303, 0.606, 6.759], [10.314, 9.224, 5.659], [8.123, 6.234, 12.229], [5.412, 8.695, 6.553], [7.575, 3.194, 5.8], [1.454, 4.677, 14.207], [4.597, 8.75, 12.452], [4.34, 3.534, 10.821], [6.744, 6.737, 11.599], [7.738, 1.662, 11.549], [10.336, 4.048, 10.076], [4.936, 7.294, 7.296], [3.667, 5.7, 15.892], [0.83, 4.909, 11.096], [6.409, 2.52, 8.103], [6.594, 1.3, 9.164], [6.242, 6.45, 7.743], [2.48, 2.381, 9.827], [8.523, 5.543, 8.722], [9.286, 2.301, 13.708], [10.264, 0.127, 6.543], [7.968, 1.277, 9.968], [1.072, 4.235, 12.556], [5.935, 7.825, 12.434], [5.795, 5.48, 11.263], [1.894, 0.823, 11.702], [9.132, 2.937, 6.207], [0.816, 5.0, 6.131], [6.099, 10.469, 8.354], [1.968, 7.908, 10.347], [6.217, 2.586, 6.478], [9.75, 4.507, 8.596], [1.276, 8.051, 15.947], [9.269, 3.171, 7.811], [0.504, 5.069, 7.729], [4.152, 6.164, 6.419], [0.719, 6.55, 5.566], [4.139, 9.235, 10.881], [3.755, 4.588, 6.65], [4.987, 6.666, 15.686], [2.544, 9.824, 8.724], [3.454, 4.271, 8.214], [0.131, 6.345, 11.178], [7.463, 6.754, 8.736], [5.262, 4.05, 13.359], [6.892, 3.069, 11.56], [3.888, 0.28, 6.73], [4.923, 3.544, 6.151], [3.212, 8.635, 9.648], [9.679, 10.195, 8.006], [4.391, 0.557, 19.745], [3.195, 2.346, 21.325], [0.47, 2.338, 21.52], [4.6, 7.588, 21.815], [3.228, 0.589, 23.276], [8.479, 0.59, 23.277], [0.339, 4.127, 17.532], [2.12, 10.181, 14.265], [0.463, 5.834, 21.524], [8.473, 4.089, 23.291], [9.68, 9.14, 17.635], [7.134, 7.546, 19.683], [9.921, 5.891, 17.677], [4.266, 4.165, 16.047], [9.846, 4.085, 21.816], [3.224, 4.086, 23.286], [0.789, 0.583, 23.335], [2.438, 3.134, 14.286], [3.187, 5.832, 21.328], [7.364, 6.762, 17.393], [8.437, 5.832, 21.33], [8.383, 5.929, 19.197], [8.446, 2.348, 21.33], [0.47, 9.333, 21.516], [6.862, 1.964, 17.887], [4.336, 9.332, 17.629], [1.937, 2.337, 22.908], [8.476, 7.586, 23.281], [1.933, 7.748, 18.965], [6.035, 7.592, 23.345], [5.78, 7.819, 18.27], [1.695, 8.187, 14.044], [5.045, 5.797, 18.135], [9.49, 2.72, 17.442], [4.6, 4.089, 21.815], [7.188, 2.34, 22.912], [5.716, 9.337, 21.524], [7.18, 4.225, 19.11], [9.207, 0.648, 19.663], [9.677, 4.141, 19.648], [9.688, 7.544, 19.687], [1.94, 3.895, 18.74], [6.777, 9.688, 18.308], [0.785, 7.586, 23.34], [5.599, 3.735, 17.89], [6.039, 0.589, 23.338], [9.851, 7.584, 21.812], [6.032, 4.089, 23.344], [8.525, 9.288, 19.201], [4.605, 0.591, 21.812], [3.224, 7.586, 23.283], [7.183, 5.838, 22.916], [5.721, 2.341, 21.523], [8.462, 2.493, 19.136], [5.713, 5.84, 21.529], [3.053, 9.471, 19.228], [3.194, 9.336, 21.327], [3.28, 5.808, 19.096], [0.426, 7.678, 17.634], [4.34, 3.97, 19.637], [1.936, 9.333, 22.908], [4.98, 9.992, 13.384], [8.446, 9.336, 21.328], [3.034, 2.162, 19.232], [0.782, 4.084, 23.342], [9.856, 0.585, 21.81], [7.186, 9.338, 22.91], [2.665, 5.967, 17.15], [10.968, 6.159, 13.958], [1.932, 5.833, 22.912], [4.342, 7.624, 19.702], [5.588, 0.447, 17.205], [5.227, 1.638, 15.213], [0.461, 8.562, 12.532], [6.875, 4.28, 16.307], [7.99, 2.627, 16.178], [9.194, 5.714, 13.615], [8.021, 1.689, 14.508], [2.786, 5.669, 14.511], [3.883, 1.823, 12.815], [1.916, 1.231, 13.486], [6.366, 0.474, 14.167], [1.922, 0.554, 18.904], [3.655, 1.445, 11.068], [6.77, 5.992, 15.875], [9.116, 3.933, 13.86], [0.752, 4.266, 15.633], [0.227, 1.714, 14.076], [4.29, 2.104, 17.67], [8.166, 6.467, 14.849], [0.479, 1.792, 10.74], [6.57, 10.049, 15.674], [4.262, 3.032, 14.477]]}, "run_times": ["melt and quench of 2 cells with the learned potential PET-MAD, 64 runs (165 atoms): 2,270 to 5,485 s each on 4 vCPUs (AMD EPYC, Intel Xeon).", "r²SCAN relaxation, 128 runs (165 atoms): 124 to 843 s each on 16 vCPUs (AMD EPYC, Intel Xeon).", "HSE06 single point, 4 runs (165 atoms): 485 to 1,230 s each on 16 vCPUs (AMD EPYC, Intel Xeon)."]}